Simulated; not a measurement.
{"formula": "FrK2I3", "space_group": "P-3m1", "property": "refractive index and optical absorption", "method": {"name": "r²SCAN with spin–orbit coupling, by independent particles, with the shift that would give HSE06's gap without the coupling, and without excitons, local fields or phonons", "program": "dft", "known_error": "In our tests it missed 15 measured gaps of compounds of Tl, Pb or Bi by 0.4 eV on average, mostly too low, and eight refractive indices were 4% too high."}, "notes": ["Each transition is smeared by 0.1 eV, which limits how well an onset is placed.", "The onsets rest on HSE06's gap, which is too narrow in such halides, and leave out excitons, which lower a real edge and so take back part of that error. In our tests on five, that gap lay from 1.5 eV under the measured edge of absorption to 0.3 above it.", "The remaining notes are on the crystal's structure and ground state.", "Nearly all the compounds of Fr from which the hull is built are copies of like elements' compounds, so a missing competing phase is likelier than usual.", "The gap of a halide in r²SCAN+rVV10 is typically 25 to 35% too narrow, by our tests.", "With spin–orbit coupling a gap in r²SCAN+rVV10 is usually too narrow, so it needn't be nearer the real one than the gap without."], "values": {"refractive_index_at_long_wavelengths": 1.73, "electronic_permittivity": 3.01, "refractive_index_at_589_nm": 1.77, "refractive_index_at_589_nm_by_polarisation": {"across c": 1.77, "along c": 1.78}, "birefringence_at_long_wavelengths": 0.009, "birefringence_at_589_nm": 0.012, "abbe_number": 26, "onset_of_direct_absorption_at_1_per_μm_eV": 4.41, "onset_above_band_gap_eV": 0.04, "onset_of_direct_absorption_at_10_per_μm_eV": 5.3, "direct_absorption_at_589_nm_per_μm": 0, "efficiency_of_an_ideal_solar_cell_0.5_μm_thick_by_direct_absorption_percent": 0.0}, "structure": {"cell": {"a": 5.094, "c": 12.808}, "sites": [["Fr", "1a", 0, 0, 0], ["K", "2d", "1/3", "2/3", 0.3475], ["I", "1b", 0, 0, 0.5], ["I", "2d", "1/3", "2/3", 0.8042]], "relaxed_in": "r²SCAN+rVV10", "starting_structure": "a guess, made by putting other elements into another crystal's structure, with its cell estimated from like compounds, by learned potentials and a fit to DFT's volumes"}, "ground_state": {"method": "r²SCAN+rVV10", "program": "dft", "energy_above_hull_meV_per_atom": 27, "magnetic_order": "none"}, "notes_on_the_results": {"notes": ["Every transition is moved up by 0.40 eV, which without the coupling would make the least direct gap 4.69 eV, as in HSE06. The coupling narrows r²SCAN's least direct gap by 0.31 eV, to 3.98 eV, which the shift makes 4.37 eV. It narrows r²SCAN's band gap by 0.31 eV, and the same change turns the 4.69 eV in HSE06 into 4.37 eV.", "The polarisations' onsets lie close together: their spread, from where one reaches 1 per μm to where all do, is 0.05 eV.", "Up to 11 eV, the mean ε₂, smoothed by 0.1 eV, has peaks of 4.3 at 6.9 eV and 4.6 at 8.4 eV.", "Without the coupling, by the same functional and shift, absorption would reach 1 per μm at 4.71 eV, which is 0.02 eV above its band gap of 4.69 eV; the index at 589 nm would be 1.77; the Abbe number would be 26.8; a film's efficiency would be 0.0%."]}, "run_times": {"this_property": ["r²SCAN single point, 2 runs (6 atoms): 12 s (50 k-points) and 17 s (144 k-points) on 4 vCPUs (Intel Xeon).", "r²SCAN single point with band energies, 2 runs (6 atoms, 50 k-points): 12 s (bands at 3 k-points) and 25 s (bands at 51 k-points) on 4 vCPUs (Intel Xeon).", "HSE06 single point with band energies (6 atoms, 36 k-points, bands at 3 k-points): 33 s on 16 vCPUs (Intel Xeon).", "r²SCAN+SOC single point with band energies (6 atoms, 50 k-points, with a search for the band edges over many further k-points): 88 s on 16 vCPUs (Intel Xeon).", "r²SCAN+SOC single point with independent-particle optics (6 atoms, 72 k-points, 4,608-point k-mesh for the optics, 96 empty bands): 21 min on 32 vCPUs (Intel Xeon).", "r²SCAN single point with independent-particle optics (6 atoms, 72 k-points, 4,608-point k-mesh for the optics, 48 empty bands): 3.9 min on 16 vCPUs (Intel Xeon).", "r²SCAN single point with independent-particle optics (6 atoms, 72 k-points, 48 empty bands, k·p interpolation between the k-points): 5.7 min on 4 vCPUs (Intel Xeon).", "Together these used 13 vCPU-hours."]}}